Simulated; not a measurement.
{"formula": "Ba2SeS", "space_group": "I4_1/amd", "property": "dielectric response", "method": {"name": "r²SCAN perturbation theory for the field, and r²SCAN+rVV10 finite displacements for the vibrations, at 0 K", "program": "dft", "known_error": "In our tests against measurements, in r²SCAN, electronic permittivities of main-group and closed-shell compounds were typically 4% too high (65 crystals), and static ones under 20 were 4% off (85, mostly measured at room temperature)."}, "notes": ["The indices and the reflectance, at normal incidence, hold well below the gap and above the vibrations, and the polarisability is by Clausius and Mossotti's relation.", "Tensors have x along a and y in the plane of a and b, and a Born tensor is that of the atom at its site's listed position, with a row for each direction of the field.", "The listed frequencies are harmonic, at Γ and transverse, with each degenerate set given once. Stability away from Γ wasn't calculated.", "The remaining notes are on the crystal's structure and ground state.", "The gap in r²SCAN+rVV10 is typically 20 to 30% too narrow, by our tests."], "values": {"static_permittivity": 12.6, "electronic_permittivity": 4.61, "ionic_permittivity": 7.98, "refractive_index": 2.15, "principal_refractive_indices": [2.146, 2.146, 2.146], "birefringence": 0.0, "reflectance_below_the_gap": 0.133, "electronic_polarisability_Å3_per_formula_unit": 17.9, "static_permittivity_tensor": [[12.8, 0, 0], [0, 12.8, 0], [0, 0, 12.2]], "electronic_permittivity_tensor": [[4.61, 0, 0], [0, 4.61, 0], [0, 0, 4.61]], "born_charges_e": [{"site": "Ba", "mean": 2.55, "tensor": [[2.49, 0, 0], [0, 2.6, 0], [0, 0, 2.56]]}, {"site": "Se", "mean": -2.5, "tensor": [[-2.53, 0, 0], [0, -2.53, 0], [0, 0, -2.45]]}, {"site": "S", "mean": -2.6, "tensor": [[-2.56, 0, 0], [0, -2.56, 0], [0, 0, -2.67]]}], "infrared_active_frequencies_cm-1": [79, 109, 128, 147, 179], "permittivity_that_each_adds": [0.72, 1.67, 3.17, 1.57, 0.85], "other_optical_frequencies_cm-1": [57, 81, 94, 94, 96, 119, 131, 150, 190], "highest_polar_longitudinal_frequency_cm-1": 239}, "structure": {"origin_choice": 2, "cell": {"a": 6.506, "c": 12.989}, "sites": [["Ba", "8e", 0, 0.25, 0.1301], ["Se", "4a", 0, 0.75, 0.125], ["S", "4b", 0, 0.25, 0.375]], "relaxed_in": "r²SCAN+rVV10", "starting_structure": "a calculated one from the Alexandria database"}, "ground_state": {"method": "r²SCAN+rVV10", "program": "dft", "energy_above_hull_meV_per_atom": 7, "magnetic_order": "none"}, "notes_on_the_results": {"notes": ["Of the 7.98 that the ions add to the mean permittivity, 3.17 comes from the vibration at 128 cm⁻¹ (kinetic energy 52% Se and 42% Ba), 1.67 from that at 109 cm⁻¹ (77% Se and 23% Ba) and 1.57 from that at 147 cm⁻¹ (84% S). The lowest vibration that adds 0.1 or more is at 79 cm⁻¹ (80% Ba and 19% Se), and adds 0.72. The polar vibrations' mean frequency, weighted by what each adds and taken over inverse squares, is 120 cm⁻¹.", "The lowest optical vibration's kinetic energy is 69% Ba and 28% Se, and the highest one's 99% S.", "The structure's symmetry forbids piezoelectricity."]}, "run_times": {"this_property": ["r²SCAN+rVV10 finite-difference Γ-point phonons with their ground state (8 atoms, 75 k-points): 46 s on 16 vCPUs (Intel Xeon).", "r²SCAN DFPT permittivity and Born charges with their ground state (8 atoms, 75 k-points, further k-points of its own for the field's response): 22 s on 16 vCPUs (AMD EPYC).", "Together these used 18 vCPU-minutes."]}}